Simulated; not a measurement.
{"material": "LaAl₀.₅Sc₀.₅O₃/NaNbO₃ on NaNbO₃(001)", "family": "junctions of perovskite oxides", "design": {"substrate": "NaNbO3", "face": "001", "first": "LaAl0.5Sc0.5O3", "second": "NaNbO3"}, "junction": "LaAl₀.₅Sc₀.₅O₃/NaNbO₃ on NaNbO₃(001)", "structure": "perovskite", "substrate": "NaNbO₃", "face": "(001)", "method": {"program": "dft", "version": "0.2.0 for most permittivities and relaxations of superlattices", "settings": "PAW at 520 eV. Each layer is relaxed in r²SCAN as a strained bulk crystal. Its band edges are those of a dielectric-dependent hybrid, which is PBE0 with its share of exact exchange set once to the inverse of the layer's electronic permittivity in r²SCAN. r²SCAN adds the shifts from a finer k-mesh and from spin–orbit coupling. The potentials at the atoms of an r²SCAN superlattice line up the two layers, whose middles are held while the interfaces relax, and the barriers are the mean of its two interfaces'."}, "check_against_measurements": {"summary": "The barrier for holes was compared with five measured junctions (Schafranek et al., 2011; Treske et al., 2015; Baniecki et al., 2017; Kim et al., 2019; Hoffmann et al., 2026), which are too few for a verdict. Two of the five are photoemission values that their authors think 0.3 and 0.4 eV too small, and two more junctions were left out since laboratories disagree. Its mean error was 0.58 eV in a value, more than the measured values' mean size of 0.34 eV, and 0.43 eV in a change between two junctions, which beats predicting no change (0.73 eV) only through one of the five. Two barriers calculated as 1.1 eV were measured as 0.16 and 0.30 eV, and one calculated as −0.54 eV as 0.15 eV. HSE06, which hadn't been chosen beforehand, did better on the same five, with 0.37 eV in a value and 0.16 eV in a change. The barrier for electrons did worse than predicting no change, with a mean error of 1.2 eV on six junctions, whose values were derived from valence offsets and gaps, or from tunnelling fits that their authors call underestimates (Kim et al., 2017 and 2019; Cho et al., 2021). Alloys and the gaps are unchecked.", "properties": {"barrier for holes": {"bar": "missed, with too few cases, an error in a change of 0.43 eV, against a bar of 0.35 and 0.73 for predicting no change, and an error in a value of 0.58 eV, against a bar of 0.17", "least_change_taken_as_resolved": "0.75 eV"}}, "failed": {"barrier for electrons": "an error in a change of 0.83 eV, against a bar of 0.13 and 0.27 for predicting no change"}}, "warnings": "An alloy is one small ordered cell, the interfaces are undoped, and the atoms don't vibrate. Whether a layer could be grown, or would relax its strain, separate or take another structure, is untested. Each bulk layer keeps a centre of inversion, so a ferroelectric is calculated unpolarised. The superlattice's free planes can polarise. In five junctions with a titanate, barring their moves in the plane changed the r²SCAN line-up by up to 0.05 eV. Relaxed in the DFT code's r²SCAN, eleven alloys' lattice constants lay from 0.1% below to 0.8% above the interpolated ones, so an alloy's strains can be out by that much. Two B cations in equal amounts are in rock-salt order, whose gap may be far from a random alloy's. The layers share an AO plane at one interface and a BO₂ plane at the other, and the barriers are the mean of the two. Those planes leave no charge even where the cations' valences differ, so any electron gas is left out.", "definitions": "The barrier for electrons is the second layer's conduction edge less the first's, and that for holes is the first's valence edge less the second's. Of the four methods, the last is the result, and the only one that the check against measurements speaks of. The substrate only sets the lattice in the plane. Strain is positive under tension, against a lattice that in an alloy is interpolated linearly between calculated ones.", "barriers_from_the_first_layer_into_the_second_eV": {"r²SCAN": {"electrons": -2.654, "holes": 0.25}, "HSE06": {"electrons": -2.878, "holes": 0.212}, "dielectric-dependent hybrid": {"electrons": -2.97, "holes": -0.02}, "that hybrid with spin–orbit coupling": {"electrons": -2.997, "holes": -0.003}}, "calculated_alignment": "between straddling and staggered, as one barrier is under 0.1 eV", "layers": [{"material": "LaAl₀.₅Sc₀.₅O₃", "is_an_ordered_model_of_an_alloy": true, "strains_along_the_cell_vectors_in_the_plane_percent": [-1.01, -1.01], "principal_strains_in_the_plane_percent": [-1.01, -1.01], "strain_along_the_growth_percent": 0.9, "mean_bonds_A": {"Al–O": 1.911, "Sc–O": 2.071}, "mean_B_O_B_angles_degrees": {"in the plane": 158.2, "across the plane": 157.5}, "electronic_permittivity_r2scan": 4.55, "share_of_exact_exchange": 0.22, "orbitals_of_the_edges_r2scan": {"valence": {"O 2p": 0.968, "La 5p": 0.013, "La 5d": 0.008, "La 4f": 0.007}, "conduction": {"O 2p": 0.036, "Sc 3d": 0.36, "La 5d": 0.125, "La 4f": 0.475}}, "gap_eV": {"r²SCAN": 4.896, "HSE06": 6.067, "dielectric-dependent hybrid": 6.54, "that hybrid with spin–orbit coupling": 6.532}, "structure_before_relaxing_A": {"symbols": ["O", "O", "O", "O", "O", "O", "O", "O", "O", "O", "O", "O", "Al", "Sc", "Sc", "Al", "La", "La", "La", "La"], "cell": [[5.492, 0.0, 0.0], [0.0, 5.492, 0.0], [0.0, 0.0, 7.893904]], "positions": [[1.2357, 1.5103, -0.197349], [3.9817, 1.2357, 0.197349], [1.5103, 4.2563, -0.197349], [4.2563, 3.9817, 0.197349], [0.274598, 0.0, 1.973476], [2.471402, 2.746, 1.973476], [1.2357, 1.5103, 4.144301], [3.9817, 1.2357, 3.749603], [1.5103, 4.2563, 4.144301], [4.2563, 3.9817, 3.749603], [-0.274598, 0.0, 5.920428], [3.020598, 2.746, 5.920428], [0.0, 0.0, 0.0], [2.746, 2.746, 0.0], [0.0, 0.0, 3.946952], [2.746, 2.746, 3.946952], [2.746, 0.0, 1.973476], [0.0, 2.746, 1.973476], [2.746, 0.0, 5.920428], [0.0, 2.746, 5.920428]]}, "structure_after_relaxing_A": {"symbols": ["O", "O", "O", "O", "O", "O", "O", "O", "O", "O", "O", "O", "Al", "Sc", "Sc", "Al", "La", "La", "La", "La"], "cell": [[5.492, 0.0, 0.0], [0.0, 5.492, 0.0], [0.050133, 0.0, 7.916985]], "positions": [[1.201585, 1.477984, 7.615923], [4.030973, 1.161886, 0.301559], [1.51116, 4.330114, 7.615426], [4.340549, 4.014016, 0.301062], [0.401134, 0.056596, 1.900609], [2.369933, 2.802596, 2.057884], [1.31004, 1.584114, 4.260051], [3.922518, 1.268016, 3.657431], [1.619616, 4.223984, 4.259554], [4.232093, 3.907886, 3.656934], [5.141, -0.056596, 6.016376], [3.172201, 2.689404, 5.859102], [-0.0, 0.0, -0.0], [2.746, 2.746, 0.0], [0.025067, 0.0, 3.958493], [2.771067, 2.746, 3.958493], [2.795862, -0.120314, 1.986818], [-0.024795, 2.625686, 1.971675], [2.746272, 0.120314, 5.930167], [0.074928, 2.866314, 5.94531]]}}, {"material": "NaNbO₃", "is_an_ordered_model_of_an_alloy": false, "strains_along_the_cell_vectors_in_the_plane_percent": [0.0, 0.0], "principal_strains_in_the_plane_percent": [0.0, 0.0], "strain_along_the_growth_percent": 0.15, "mean_bonds_A": {"Nb–O": 1.984}, "mean_B_O_B_angles_degrees": {"in the plane": 156.2, "across the plane": 157.5}, "electronic_permittivity_r2scan": 5.57, "share_of_exact_exchange": 0.18, "orbitals_of_the_edges_r2scan": {"valence": {"O 2p": 0.995}, "conduction": {"O 2p": 0.02, "Nb 4d": 0.98}}, "gap_eV": {"r²SCAN": 2.491, "HSE06": 3.401, "dielectric-dependent hybrid": 3.551, "that hybrid with spin–orbit coupling": 3.531}, "structure_before_relaxing_A": {"symbols": ["O", "O", "O", "O", "O", "O", "O", "O", "O", "O", "O", "O", "Nb", "Nb", "Nb", "Nb", "Na", "Na", "Na", "Na"], "cell": [[5.492, 0.0, 0.0], [0.0, 5.492, 0.0], [0.0, 0.0, 7.767]], "positions": [[1.2357, 1.5103, -0.194172], [3.9817, 1.2357, 0.194172], [1.5103, 4.2563, -0.194172], [4.2563, 3.9817, 0.194172], [0.274605, 0.0, 1.94175], [2.471395, 2.746, 1.94175], [1.2357, 1.5103, 4.077672], [3.9817, 1.2357, 3.689328], [1.5103, 4.2563, 4.077672], [4.2563, 3.9817, 3.689328], [-0.274605, 0.0, 5.82525], [3.020605, 2.746, 5.82525], [0.0, 0.0, 0.0], [2.746, 2.746, 0.0], [0.0, 0.0, 3.8835], [2.746, 2.746, 3.8835], [2.746, 0.0, 1.94175], [0.0, 2.746, 1.94175], [2.746, 0.0, 5.82525], [0.0, 2.746, 5.82525]]}, "structure_after_relaxing_A": {"symbols": ["O", "O", "O", "O", "O", "O", "O", "O", "O", "O", "O", "O", "Nb", "Nb", "Nb", "Nb", "Na", "Na", "Na", "Na"], "cell": [[5.492, 0.0, 0.0], [0.0, 5.492, 0.0], [0.0, 0.0, 7.778423]], "positions": [[1.157296, 1.586219, 7.504039], [3.903296, 1.159781, 0.274384], [1.588704, 4.332219, 7.504039], [4.334704, 3.905781, 0.274384], [0.378825, 0.0788, 1.944606], [2.367175, 2.8248, 1.944606], [1.157296, 1.586219, 4.163596], [3.903296, 1.159781, 3.614827], [1.588704, 4.332219, 4.163596], [4.334704, 3.905781, 3.614827], [5.113175, -0.0788, 5.833817], [3.124825, 2.6672, 5.833817], [0.0, 0.0, 0.0], [2.746, 2.746, 0.0], [0.0, 0.0, 3.889212], [2.746, 2.746, 3.889212], [2.76363, -0.13795, 1.944606], [-0.01763, 2.60805, 1.944606], [2.72837, 0.13795, 5.833817], [0.01763, 2.88395, 5.833817]]}}], "superlattice": {"thicknesses_A": {"LaAl₀.₅Sc₀.₅O₃": 21.8, "NaNbO₃": 25.3}, "atoms_held": [1, 3, 6, 8, 11, 14, 17, 20, 23, 26, 29, 31, 34, 36, 39, 42, 45, 48, 51, 53, 56, 59, 63, 66, 70, 73, 76, 79, 82, 85, 89, 92, 95, 98, 102, 105, 108, 111, 115, 118], "structure_before_relaxing_A": {"symbols": ["O", "O", "O", "O", "O", "O", "O", "O", "O", "O", "O", "O", "O", "O", "O", "O", "O", "O", "O", "O", "O", "O", "O", "O", "O", "O", "O", "O", "O", "O", "O", "O", "O", "Al", "Al", "Al", "Sc", "Sc", "Sc", "Sc", "Sc", "Al", "Al", "Al", "La", "La", "La", "La", "La", "La", "La", "La", "La", "La", "La", "O", "O", "O", "O", "O", "O", "O", "O", "O", "O", "O", "O", "O", "O", "O", "O", "O", "O", "O", "O", "O", "O", "O", "O", "O", "O", "O", "O", "O", "O", "O", "O", "O", "O", "O", "O", "O", "O", "O", "Nb", "Nb", "Nb", "Nb", "Nb", "Nb", "Nb", "Nb", "Nb", "Nb", "Nb", "Nb", "Nb", "Na", "Na", "Na", "Na", "Na", "Na", "Na", "Na", "Na", "Na", "Na", "Na", "Na"], "cell": [[5.492, 0.0, 0.0], [0.0, 5.492, 0.0], [0.137866, 0.0, 47.051584]], "positions": [[1.289317, 1.477984, 46.750521], [1.201585, 1.477984, 7.615923], [1.251718, 1.477984, 15.532908], [4.081106, 1.161886, 8.218544], [4.131239, 1.161886, 16.135529], [1.598892, 4.330114, 46.750024], [1.51116, 4.330114, 7.615426], [1.561293, 4.330114, 15.532411], [4.390682, 4.014016, 8.218047], [4.440815, 4.014016, 16.135032], [0.401134, 0.056596, 1.900609], [0.451267, 0.056596, 9.817594], [0.5014, 0.056596, 17.734579], [2.369933, 2.802596, 2.057884], [2.420066, 2.802596, 9.974869], [2.470199, 2.802596, 17.891854], [1.31004, 1.584114, 4.260051], [1.360173, 1.584114, 12.177036], [1.410306, 1.584114, 20.094021], [3.922518, 1.268016, 3.657431], [3.972651, 1.268016, 11.574416], [4.022784, 1.268016, 19.491401], [1.619616, 4.223984, 4.259554], [1.669749, 4.223984, 12.176539], [1.719882, 4.223984, 20.093524], [4.232093, 3.907886, 3.656934], [4.282226, 3.907886, 11.573919], [4.332359, 3.907886, 19.490904], [5.141, 5.435404, 6.016376], [5.191133, 5.435404, 13.933361], [3.172201, 2.689404, 5.859102], [3.222334, 2.689404, 13.776087], [3.272467, 2.689404, 21.693072], [-0.0, 0.0, -0.0], [0.050133, 0.0, 7.916985], [0.100266, 0.0, 15.83397], [2.796133, 2.746, 7.916985], [2.846266, 2.746, 15.83397], [0.025067, 0.0, 3.958493], [0.0752, 0.0, 11.875478], [0.125333, 0.0, 19.792463], [2.771067, 2.746, 3.958493], [2.8212, 2.746, 11.875478], [2.871333, 2.746, 19.792463], [2.795862, 5.371686, 1.986818], [2.845995, 5.371686, 9.903803], [2.896128, 5.371686, 17.820788], [5.467205, 2.625686, 1.971675], [5.517338, 2.625686, 9.88866], [0.075471, 2.625686, 17.805645], [2.746272, 0.120314, 5.930167], [2.796405, 0.120314, 13.847152], [0.074928, 2.866314, 5.94531], [0.125061, 2.866314, 13.862295], [0.175194, 2.866314, 21.77928], [1.295162, 1.586219, 23.44193], [1.295162, 1.586219, 31.220353], [1.295162, 1.586219, 38.998776], [4.041162, 1.159781, 23.990698], [4.041162, 1.159781, 31.769121], [4.041162, 1.159781, 39.547544], [3.903296, 1.159781, 0.274384], [1.72657, 4.332219, 23.44193], [1.72657, 4.332219, 31.220353], [1.72657, 4.332219, 38.998776], [4.47257, 3.905781, 23.990698], [4.47257, 3.905781, 31.769121], [4.47257, 3.905781, 39.547544], [4.334704, 3.905781, 0.274384], [0.516691, 0.0788, 25.66092], [0.516691, 0.0788, 33.439343], [0.516691, 0.0788, 41.217766], [2.505041, 2.8248, 25.66092], [2.505041, 2.8248, 33.439343], [2.505041, 2.8248, 41.217766], [1.295162, 1.586219, 27.87991], [1.295162, 1.586219, 35.658333], [1.295162, 1.586219, 43.436756], [4.041162, 1.159781, 27.331141], [4.041162, 1.159781, 35.109564], [4.041162, 1.159781, 42.887987], [1.72657, 4.332219, 27.87991], [1.72657, 4.332219, 35.658333], [1.72657, 4.332219, 43.436756], [4.47257, 3.905781, 27.331141], [4.47257, 3.905781, 35.109564], [4.47257, 3.905781, 42.887987], [5.251041, 5.4132, 21.771708], [5.251041, 5.4132, 29.550131], [5.251041, 5.4132, 37.328554], [5.251041, 5.4132, 45.106977], [3.262691, 2.6672, 29.550131], [3.262691, 2.6672, 37.328554], [3.262691, 2.6672, 45.106977], [0.137866, -0.0, 23.716314], [0.137866, -0.0, 31.494737], [0.137866, -0.0, 39.27316], [2.883866, 2.746, 23.716314], [2.883866, 2.746, 31.494737], [2.883866, 2.746, 39.27316], [2.746, 2.746, -0.0], [0.137866, -0.0, 27.605526], [0.137866, -0.0, 35.383949], [0.137866, -0.0, 43.162372], [2.883866, 2.746, 27.605526], [2.883866, 2.746, 35.383949], [2.883866, 2.746, 43.162372], [2.901496, 5.35405, 25.66092], [2.901496, 5.35405, 33.439343], [2.901496, 5.35405, 41.217766], [0.120236, 2.60805, 25.66092], [0.120236, 2.60805, 33.439343], [5.612236, 2.60805, 41.217766], [2.866236, 0.13795, 21.771708], [2.866236, 0.13795, 29.550131], [2.866236, 0.13795, 37.328554], [2.866236, 0.13795, 45.106977], [0.155496, 2.88395, 29.550131], [0.155496, 2.88395, 37.328554], [0.155496, 2.88395, 45.106977]]}, "structure_after_relaxing_A": {"symbols": ["O", "O", "O", "O", "O", "O", "O", "O", "O", "O", "O", "O", "O", "O", "O", "O", "O", "O", "O", "O", "O", "O", "O", "O", "O", "O", "O", "O", "O", "O", "O", "O", "O", "Al", "Al", "Al", "Sc", "Sc", "Sc", "Sc", "Sc", "Al", "Al", "Al", "La", "La", "La", "La", "La", "La", "La", "La", "La", "La", "La", "O", "O", "O", "O", "O", "O", "O", "O", "O", "O", "O", "O", "O", "O", "O", "O", "O", "O", "O", "O", "O", "O", "O", "O", "O", "O", "O", "O", "O", "O", "O", "O", "O", "O", "O", "O", "O", "O", "O", "Nb", "Nb", "Nb", "Nb", "Nb", "Nb", "Nb", "Nb", "Nb", "Nb", "Nb", "Nb", "Nb", "Na", "Na", "Na", "Na", "Na", "Na", "Na", "Na", "Na", "Na", "Na", "Na", "Na"], "cell": [[5.492, 0.0, 0.0], [0.0, 5.492, 0.0], [0.137866, 0.0, 47.051584]], "positions": [[1.510066, 1.318574, 46.91908], [1.201585, 1.477984, 7.615923], [1.232127, 1.488447, 15.546787], [4.081106, 1.161886, 8.218544], [4.112732, 1.140675, 16.143546], [1.494451, 4.100567, 46.922893], [1.51116, 4.330114, 7.615426], [1.56755, 4.336049, 15.516104], [4.390682, 4.014016, 8.218047], [4.450417, 3.998254, 16.113218], [0.343087, 0.001938, 1.897277], [0.451267, 0.056596, 9.817594], [0.490088, 0.008831, 17.725013], [2.420993, 2.762358, 2.015846], [2.420066, 2.802596, 9.974869], [2.493893, 2.812126, 17.867794], [1.287118, 1.608415, 4.218654], [1.360173, 1.584114, 12.177036], [1.46556, 1.501091, 19.979837], [3.897792, 1.251114, 3.67103], [3.972651, 1.268016, 11.574416], [4.127994, 1.360014, 19.463491], [1.637212, 4.239734, 4.212152], [1.669749, 4.223984, 12.176539], [1.606708, 4.083482, 20.069478], [4.245118, 3.887067, 3.667417], [4.282226, 3.907886, 11.573919], [4.271374, 3.935362, 19.55497], [5.146258, 5.432802, 6.010056], [5.191133, 5.435404, 13.933361], [3.156877, 2.689598, 5.853779], [3.222334, 2.689404, 13.776087], [3.20151, 2.596316, 21.804252], [0.000554, -0.033958, -0.01145], [0.050133, 0.0, 7.916985], [0.095577, -0.007084, 15.832832], [2.796133, 2.746, 7.916985], [2.848613, 2.749837, 15.830899], [0.010517, 0.005926, 3.947069], [0.0752, 0.0, 11.875478], [0.142358, -0.025516, 19.772168], [2.778294, 2.747085, 3.955304], [2.8212, 2.746, 11.875478], [2.854172, 2.716169, 19.752346], [2.761312, 5.416848, 1.968858], [2.845995, 5.371686, 9.903803], [2.896669, 5.39451, 17.866476], [5.474348, 2.682487, 1.962925], [5.517338, 2.625686, 9.88866], [0.085334, 2.63703, 17.787264], [2.743427, 0.120496, 5.925709], [2.796405, 0.120314, 13.847152], [0.072088, 2.869178, 5.943751], [0.125061, 2.866314, 13.862295], [0.179952, 2.765536, 21.544449], [1.19736, 1.64935, 23.514182], [1.295162, 1.586219, 31.220353], [1.302936, 1.59997, 39.006984], [3.96799, 1.094639, 24.085933], [4.041162, 1.159781, 31.769121], [4.031419, 1.147532, 39.561261], [4.142592, 1.3264, 0.34234], [1.696663, 4.314621, 23.361071], [1.72657, 4.332219, 31.220353], [1.767022, 4.355493, 39.010724], [4.51626, 3.81795, 23.928589], [4.47257, 3.905781, 31.769121], [4.508819, 3.865095, 39.558324], [4.148148, 4.104207, 0.346228], [0.526347, 0.067368, 25.671967], [0.516691, 0.0788, 33.439343], [0.493861, 0.09328, 41.235611], [2.505458, 2.902665, 25.668181], [2.505041, 2.8248, 33.439343], [2.507481, 2.843376, 41.22495], [1.259833, 1.63318, 27.857857], [1.295162, 1.586219, 35.658333], [1.268794, 1.636901, 43.445934], [4.019914, 1.160325, 27.317566], [4.041162, 1.159781, 35.109564], [4.023144, 1.173107, 42.934486], [1.758913, 4.380585, 27.903541], [1.72657, 4.332219, 35.658333], [1.759813, 4.374983, 43.445946], [4.496603, 3.903516, 27.337585], [4.47257, 3.905781, 35.109564], [4.481107, 3.914508, 42.937713], [5.227322, 5.54358, 21.858601], [5.24832, 5.439812, 29.548955], [5.251041, 5.4132, 37.328554], [5.316079, 5.448423, 45.180388], [3.254453, 2.674283, 29.545799], [3.262691, 2.6672, 37.328554], [3.256754, 2.719997, 45.122327], [0.199007, -0.084751, 23.727247], [0.137866, 0.0, 31.494737], [0.031669, -0.031655, 39.361902], [2.9393, 2.616246, 23.726662], [2.883866, 2.746, 31.494737], [2.779765, 2.758436, 39.213594], [2.710514, 2.712745, -0.099131], [0.173018, -0.127567, 27.620157], [0.137866, 0.0, 35.383949], [0.138404, -0.115861, 43.303776], [2.860728, 2.621835, 27.59554], [2.883866, 2.746, 35.383949], [2.832492, 2.642509, 43.092631], [2.92806, 5.246791, 25.732569], [2.901496, 5.35405, 33.439343], [2.857614, 5.326482, 41.247839], [0.129626, 2.515052, 25.703259], [0.120236, 2.60805, 33.439343], [5.555512, 2.536068, 41.257063], [2.885922, 0.021939, 21.49695], [2.895065, 0.090937, 29.592767], [2.866236, 0.13795, 37.328554], [2.889614, -0.009908, 45.178172], [0.128713, 2.821296, 29.578838], [0.155496, 2.88395, 37.328554], [0.121352, 2.726658, 45.185345]]}}, "run_times": ["r²SCAN relaxation of a strained layer in the DFT code, 4 runs (20 atoms): 21 to 59 s each on 16 vCPUs (AMD EPYC, Intel Xeon).", "r²SCAN bands and permittivity of a strained layer in the DFT code, 2 runs (20 atoms): 62 to 130 s each on 16 vCPUs (AMD EPYC, Intel Xeon).", "r²SCAN, HSE06, dielectric-dependent hybrid and spin–orbit levels of a strained layer in the DFT code, 2 runs (20 atoms): 107 to 219 s each on 16 vCPUs (AMD EPYC, Intel Xeon).", "r²SCAN relaxation of the superlattice (120 atoms): 280 s on 16 vCPUs (AMD EPYC)."]}